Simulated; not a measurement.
{"formula": "Ti2GeO6", "space_group": "P4_2/mnm", "property": "Seebeck coefficient against doping and temperature", "of": {"carriers": "electrons"}, "method": {"name": "Boltzmann equation at a constant relaxation time, on HSE06's bands with spin–orbit coupling, as our own script fitted them to its levels and r²SCAN's", "program": "The DFT code and BoltzTraP2 26.3.1", "known_error": "In our only tests with gaps over 1 eV in r²SCAN, on three oxides and TiCoSb, whose gaps reach 2.2 eV, it fell short of all 14 measured coefficients, typically by a third. Our checks add no k-points between the lines that a note describes, so a value can occasionally be off by several times what they show, above all where many bands cross near an edge, as in a supercell."}, "notes": ["Each mass is that of one parabolic band with as many electrons and the same conductivity or Seebeck coefficient.", "The values without an axis are for grains of all orientations side by side.", "While one sign of carrier conducts, the coefficient depends on how the relaxation time changes with energy, and not on its length. The second set of values has scattering in proportion to the density of states, which in doped crystals missed measurements by more, nearly always falling short, and sometimes had the wrong sign.", "The highest power factor is sought among the dopings of 10¹⁷ to 10²¹ per cm³ that give the coefficient the carriers' own sign, and leave the Fermi level within 0.5 eV of the gap.", "Doping only moves the Fermi level in the static crystal's bands, which is crude at 10²¹ per cm³. Phonon drag and polarons are left out, and whether the crystal can be so doped or so heated isn't calculated.", "The remaining notes are on the crystal's structure and ground state.", "The gap in r²SCAN is typically 20 to 30% too narrow, by our tests."], "values": {"net_doping_per_cm3": [1e+18, 1e+19, 1e+20, 1e+21], "seebeck_coefficient_microvolt_per_K": {"300 K": [-559, -362, -177, -53], "600 K": [-652, -454, -260, -98], "900 K": [-705, -507, -311, -132]}, "seebeck_coefficient_with_scattering_by_density_of_states_microvolt_per_K": {"300 K": [-508, -312, -134, -31], "600 K": [-600, -402, -211, -62], "900 K": [-652, -454, -259, -89]}, "seebeck_coefficient_by_axis_microvolt_per_K": {"a": {"300 K": [null, null, -174, -56], "600 K": [-654, -456, -263, -108], "900 K": [-716, -517, -322, -150]}, "c": {"300 K": [-560, -363, -178, -51], "600 K": [-651, -453, -259, -94], "900 K": [-701, -502, -306, -124]}}, "conductivity_over_relaxation_time_1e18_per_ohm_m_s": {"300 K": [0.023, 0.23, 2.2, 20], "600 K": [0.022, 0.22, 2.1, 20], "900 K": [0.02, 0.2, 2.0, 19]}, "conductivity_over_relaxation_time_by_axis_1e18_per_ohm_m_s": {"a": {"300 K": [null, null, 0.93, 8.4], "600 K": [0.009, 0.09, 0.89, 8.4], "900 K": [0.0087, 0.087, 0.87, 8.5]}, "c": {"300 K": [0.049, 0.49, 4.9, 44], "600 K": [0.047, 0.47, 4.6, 42], "900 K": [0.044, 0.44, 4.3, 39]}}, "fermi_level_above_the_conduction_band_bottom_eV": {"300 K": [-0.1, -0.04, 0.03, 0.2], "600 K": [-0.26, -0.14, -0.01, 0.19], "900 K": [-0.44, -0.27, -0.08, 0.17]}, "conductivity_mass_in_electron_masses": {"300 K": [1.2, 1.2, 1.3, 1.4], "600 K": [1.3, 1.3, 1.3, 1.4], "900 K": [1.4, 1.4, 1.4, 1.5]}, "seebeck_mass_in_electron_masses": {"300 K": [1.7, 1.7, 1.7, 1.8], "600 K": [1.7, 1.7, 1.7, 1.8], "900 K": [1.7, 1.7, 1.7, 1.7]}, "highest_power_factor_over_relaxation_time_1e10_W_per_m_K2_s": {"300 K": 7.4, "600 K": 20, "900 K": 33}, "doping_at_that_power_factor_per_cm3": {"300 K": 2e+20, "600 K": 5e+20, "900 K": 8e+20}, "seebeck_coefficient_at_that_power_factor_microvolt_per_K": {"300 K": -132, "600 K": -138, "900 K": -151}, "gap_of_these_bands_eV": 2.97}, "structure": {"cell": {"a": 4.534, "c": 8.807}, "sites": [["Ti", "4e", 0, 0, 0.3344], ["Ge", "2a", 0, 0, 0], ["O", "4f", 0.2996, 0.2996, 0], ["O", "8j", 0.3077, 0.3077, 0.3385]], "relaxed_in": "r²SCAN", "starting_structure": "a calculated one from the Alexandria database"}, "ground_state": {"method": "r²SCAN", "program": "dft", "energy_above_hull_meV_per_atom": 34, "magnetic_order": "none"}, "notes_on_the_results": {"notes": ["The bands are r²SCAN's, corrected by a fit to HSE06's own levels at 36 k-points. Near the edges the fit misses a point that is left out of it by about 2 meV, on average.", "The bands have a gap of 2.97 eV, against a gap of 1.77 eV in r²SCAN with spin–orbit coupling.", "Within 0.3 eV of their bottom, the conduction bands have minima at Γ (one valley).", "The sums count the calculated bands' states within 1.2 eV of the band edges, with BoltzTraP2's limit on the Fermi function's argument (fd._FD_XMAX) set to 60. For the second set, our script finds the mean squared velocity at each energy in bins of 0.005 meV, on up to eight randomly shifted k-meshes.", "BoltzTraP2 interpolated the bands from 338 k-points that symmetry leaves distinct, and misses further points near the edges by about 1 meV. The crystal's lattice planes lie up to 8.8 Å apart, so each k-point near a band edge was put on a line of 12 across the zone, at right angles to those planes. As a check, the sums were repeated with lines of half as many, and with a Fourier series that is smoother from one line to the next, each time with other random shifts. That changes the given tables of Seebeck coefficients and conductivities by 5% or less, with a coefficient's size taken as at least 86 μV/K and at most 500. Any that it changes by over 5%, or doesn't give, is null, as is an axis's coefficient wherever its conductivity is. So is any mass or power factor that rests on one, or itself changes by over 10%, or whose best doping isn't settled."]}, "run_times": {"this_property": ["r²SCAN+SOC single point with band energies, 6 runs (18 atoms, 75 k-points): from 8 s (bands at 6 k-points) to 28 s (bands at 70 k-points) on 16 vCPUs (AMD EPYC), summing to 87 s.", "Gaussian-process model of a hybrid's correction to the bands, 3 runs: 1 s each on 4 vCPUs (AMD EPYC), summing to 3 s.", "HSE06+SOC single point with band energies, 2 runs (18 atoms, 18 k-points, light settings): 65 s (bands at 12 k-points) and 1.7 min (bands at 18 k-points) on 16 vCPUs (AMD EPYC).", "r²SCAN+SOC single point with band energies, 3 runs (18 atoms, 75 k-points): from 45 s (bands at 74 k-points) to 62 s (bands at 75 k-points) on 16 vCPUs (Intel Xeon), summing to 2.6 min.", "BoltzTraP2, band interpolation and Boltzmann transport, 3 runs (18 atoms, 10 bands): from 22 s (253 irreducible k-points) to 25 s (338 irreducible k-points) on 4 vCPUs (Intel Xeon), summing to 70 s.", "BoltzTraP2, band interpolation and search for valleys (18 atoms, 10 bands, 121 irreducible k-points): 3 s on 4 vCPUs (Intel Xeon).", "Together these used 1.9 vCPU-hours."]}}